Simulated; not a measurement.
{"formula": "Rb3NpF8", "space_group": "I4/mmm", "property": "magnetic ground state among collinear orders", "method": {"name": "r²SCAN", "program": "dft", "known_error": "On compounds of Ce, Yb and the actinides in our tests, it told rightly whether a magnet has a net moment or is an antiferromagnet in 29 of 41, and gave moments to 30 of 43 that have no magnetic order."}, "notes": ["The moments are spins alone, and a site's is that within a sphere whose radius is about 0.4 of its atom's shortest bond.", "The values with spin–orbit coupling rest on a further run, with no atom moved and the spins started along c. All the others leave it out. A small change in an actinide's spin doesn't show that the coupling matters little.", "A partly filled 5f shell has several states in r²SCAN, and a calculation can end in one that is up to 0.1 eV per atom above the lowest, with another gap and another ranking of the magnetic orders.", "The moments on neptunium are the spins alone, without the orbital moment, which opposes the spin and is usually as large or larger. The real moments on neptunium, and their order, may be quite different, or they may vanish.", "r²SCAN puts the filled 5f levels of neptunium too high and the empty ones too low, so the real gap may be much wider than r²SCAN's, as it was by 1.5 to 2 eV in our tests of three dioxides."], "caution": "Some of these results are doubtful; see the notes after them.", "structure": {"cell": {"a": 6.165, "c": 12.073}, "sites": [["Rb", "2a", 0, 0, 0], ["Rb", "4d", 0, 0.5, 0.25], ["Np", "2b", 0, 0, 0.5], ["F", "16m", 0.2057, 0.2057, 0.3957]], "relaxed_in": "r²SCAN", "starting_structure": "a calculated one from the Alexandria database"}, "values": {"magnetic_order": "ferromagnetic", "kind_of_order_is_decided_in_this_method": false, "net_moment_μB_per_formula_unit": 2.0, "magnetisation_T": 0.1, "site_moments_μB": {"Np": 1.79}, "with_spin_orbit": {"sizes_of_spin_moments_μB": {"Np": 1.68}, "net_spin_moment_μB_per_formula_unit": 1.88}, "without_it_on_the_same_k_points": {"sizes_of_spin_moments_μB": {"Np": 1.79}, "net_spin_moment_μB_per_formula_unit": 2.0}, "list_of_orders": [{"order": "spins opposed in none of the Np–Np pairs at 6.17 Å and all at 7.45 Å", "energy_meV_per_magnetic_atom": -0.1}, {"order": "parallel spins", "energy_meV_per_magnetic_atom": 0}, {"order": "spins opposed in half of the Np–Np pairs at 6.17 Å and half at 7.45 Å", "energy_meV_per_magnetic_atom": 0.0}, {"order": "spins opposed in all of the Np–Np pairs at 6.17 Å and half at 7.45 Å", "energy_meV_per_magnetic_atom": 0.2}]}, "ground_state": {"method": "r²SCAN", "program": "dft", "energy_above_hull_meV_per_atom": 0}, "notes_on_the_results": {"notes": ["By their coarse meshes of k-points, the list's energies can be several meV off.", "The lowest orders that were compared lie within 1 meV per magnetic atom of each other, so in this method the crystal would order only below about 10 K, if at all, unless other pairs of spins couple more strongly.", "The magnetic order is undecided, since the lowest states are too close to rank with confidence. One of them has opposed spins and no net moment, and the values are for another.", "This is the lowest state found from five collinear starts. The list's distances and energies, per Np, are from rougher runs with fewer k-points, on the structure relaxed from parallel spins. With the full k-points, and relaxed only where that promised a gain, the best other state lies within 0.1 meV per Np of it. The list leaves out the state without moments, which lies at +1617."]}}